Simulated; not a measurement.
{"formula": "Y5Co5Ga", "space_group": "Cmcm", "property": "core-level shift in X-ray photoemission", "of": {"line": "Y 3d", "reference": "yttrium, in space group 194"}, "method": {"name": "r²SCAN without spin–orbit coupling, with a core electron lifted to the Fermi level on one atom in a supercell of 132 atoms, and the valence electrons relaxed (ΔSCF). Our own script subtracts the reference crystal's result", "program": "VASP 6.6.1", "known_error": "Our only tests on magnets were ten lines of Fe, Co, Ni, NiO, Co₃Sn₂S₂, CuBi₂O₄ and VN (to which r²SCAN gives moments), of which divalent Cu's lay 1.5 eV below the measured one, and the others from 0.7 below to 0.4 above, while in ionic oxides without moments most lines were about 1 eV too high."}, "notes": ["The sites of Y are numbered as the structure lists them, and a value without a site is the mean over its atoms.", "A positive shift is a higher binding energy than the reference's. The initial-state part is from the level's depth in the ground state, and the screening part is positive where the hole is screened less well than in the reference. Satellites, vibrations and surfaces are left out.", "The level's depth is from the crystal's own cell, and the screening part from two runs of the supercell with the same settings, with the hole and without. There the hole's atom is a species of its own, and the others may have softer PAW files.", "The reference was calculated at its measured structure.", "The remaining notes are on the crystal's structure and ground state.", "r²SCAN puts the magnetic metals Cr, Fe and Co too low in energy beside many of their compounds, so one that has been made can seem unstable, most of all where that element is among its competing phases.", "r²SCAN can give a metal moments that are too large, or that the real one lacks, and can choose the wrong order."], "structure": {"cell": {"a": 4.232, "b": 10.272, "c": 20.062}, "sites": [["Y", "4c", 0, 0.269, 0.25], ["Y", "8f", 0, -0.0168, 0.1547], ["Y", "8f", 0, 0.2734, 0.0662], ["Co", "4c", 0, 0.5744, 0.25], ["Co", "8f", 0, 0.3234, 0.6519], ["Co", "8f", 0, 0.4348, 0.5536], ["Ga", "4a", 0, 0, 0]], "relaxed_in": "r²SCAN", "starting_structure": "a measured one from the Crystallography Open Database"}, "values": {"binding_energy_from_the_fermi_level_eV": 155.81, "binding_energy_shift_eV": 0.01, "initial_state_part_eV": -0.24, "screening_part_eV": 0.25, "binding_energy_from_the_fermi_level_by_site_eV": {"Y1": 155.88, "Y2": 155.82, "Y3": 155.77}, "binding_energy_shift_by_site_eV": {"Y1": 0.07, "Y2": 0.02, "Y3": -0.03}, "initial_state_part_by_site_eV": {"Y1": -0.18, "Y2": -0.25, "Y3": -0.25}, "screening_part_by_site_eV": {"Y1": 0.25, "Y2": 0.28, "Y3": 0.22}, "counted_from": "the Fermi level", "reference_counted_from": "the Fermi level"}, "ground_state": {"method": "r²SCAN", "program": "our DFT code", "energy_above_hull_meV_per_atom": 51, "magnetic_order": "antiferromagnetic"}, "notes_on_the_results": {"notes": ["The spins were started in the crystal's antiferromagnetic order. The reference, yttrium, is calculated with no moments allowed, so any shift includes what the moments themselves do."]}, "run_times": {"this_property": ["VASP, r²SCAN ground state with its core levels, 2 runs: 54 s (2 atoms, 3,888 k-points) and 4.2 h (44 atoms, 108 k-points, spin-polarised) on 16 vCPUs.", "VASP, r²SCAN ΔSCF core-level binding energy from a ground state and a core-hole run, 3 runs (132 atoms, 12 k-points, spin-polarised): 5.6 to 8.2 h each on 32 vCPUs, summing to 22 h.", "VASP, r²SCAN ΔSCF core-level binding energy from a ground state and a core-hole run (36 atoms, 3×3×3 k-mesh): 9.4 min on 16 vCPUs (AMD EPYC).", "Together these used 761 vCPU-hours.", "Its runs, timed or not, include those on its reference."]}}